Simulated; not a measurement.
{"formula": "CH4LiN3", "space_group": "P2_1/c", "property": "Raman spectrum", "method": {"name": "harmonic modes at Γ, from force constants by displacements in r²SCAN+rVV10, and Born charges and Raman tensors by perturbation theory in r²SCAN, with Placzek's formula for a powder's areas at 532 nm and 300 K, off resonance", "program": "The DFT code, with our own scripts for the modes, their symmetries and their areas", "known_error": "In our tests on 40 insulators, half of 110 measured Raman lines were met within 1.4%, and nine in ten within 7%; the line of largest area was the one that is measured strongest in 8 of 10 crystals (whose spectra we took from memory), and no efficiency was set against a measured one."}, "notes": ["Strongest means of largest area. Widths aren't calculated, and a narrow line may stand taller.", "Only a few kinds of bond are examined in naming a mode's motion, so it may also stretch others.", "The remaining notes are on the crystal's structure and ground state.", "The gap in r²SCAN+rVV10 is typically 20 to 30% too narrow, by our tests."], "structure": {"cell": {"a": 7.145, "b": 4.473, "c": 8.98, "beta": 102.9}, "sites": [["Li", "4e", 0.1498, 0.1202, 0.4806], ["C", "4e", 0.2502, 0.6297, 0.699], ["N", "4e", 0.1184, 0.6593, 0.1554], ["N", "4e", 0.3136, 0.0131, 0.0803], ["N", "4e", 0.3194, 0.5487, 0.8437], ["H", "4e", 0.0889, 0.565, 0.251], ["H", "4e", 0.3163, 0.631, 0.4912], ["H", "4e", 0.4244, 0.1075, 0.3493], ["H", "4e", 0.4389, 0.1284, 0.1151]], "relaxed_in": "r²SCAN+rVV10", "starting_structure": "a measured one from the Crystallography Open Database"}, "values": {"lines_allowed_by_symmetry": 54, "strongest_line_cm-1": 3162, "strongest_line_percent_of_area": 20, "strongest_line_efficiency_1e-9_per_cm_per_sr": 130, "total_efficiency_1e-9_per_cm_per_sr": 680, "lines": [{"frequency_cm-1": 111, "symmetry": "Ag", "area_percent_of_strongest": 18, "kinetic_energy_and_motion": "N 70%, C 15%; shifts CH₄N₃ groups"}, {"frequency_cm-1": 123, "symmetry": "Bg", "area_percent_of_strongest": "<1", "kinetic_energy_and_motion": "N 69%, C 18%; shifts CH₄N₃ groups"}, {"frequency_cm-1": 144, "symmetry": "Ag", "area_percent_of_strongest": 21, "kinetic_energy_and_motion": "N 74%, C 15%; shifts CH₄N₃ groups"}, {"frequency_cm-1": 152, "symmetry": "Bg", "area_percent_of_strongest": 1, "kinetic_energy_and_motion": "N 71%, C 19%; shifts CH₄N₃ groups"}, {"frequency_cm-1": 183, "symmetry": "Bg", "area_percent_of_strongest": "<1", "kinetic_energy_and_motion": "N 74%; turns CH₄N₃ groups"}, {"frequency_cm-1": 184, "symmetry": "Ag", "area_percent_of_strongest": 15, "kinetic_energy_and_motion": "N 80%; turns CH₄N₃ groups"}, {"frequency_cm-1": 202, "symmetry": "Ag", "area_percent_of_strongest": 15, "kinetic_energy_and_motion": "N 74%"}, {"frequency_cm-1": 208, "symmetry": "Ag", "area_percent_of_strongest": 10, "kinetic_energy_and_motion": "N 72%; shifts CH₄N₃ groups"}, {"frequency_cm-1": 209, "symmetry": "Bg", "area_percent_of_strongest": "<1", "kinetic_energy_and_motion": "N 73%; turns CH₄N₃ groups"}, {"frequency_cm-1": 217, "symmetry": "Bg", "area_percent_of_strongest": 3, "kinetic_energy_and_motion": "N 79%"}, {"frequency_cm-1": 253, "symmetry": "Bg", "area_percent_of_strongest": 6, "kinetic_energy_and_motion": "N 83%; turns CH₄N₃ groups"}, {"frequency_cm-1": 254, "symmetry": "Ag", "area_percent_of_strongest": 15, "kinetic_energy_and_motion": "N 84%; turns CH₄N₃ groups"}, {"frequency_cm-1": 383, "symmetry": "Ag", "area_percent_of_strongest": 2, "kinetic_energy_and_motion": "Li 86%"}, {"frequency_cm-1": 395, "symmetry": "Bg", "area_percent_of_strongest": "<1", "kinetic_energy_and_motion": "Li 87%"}, {"frequency_cm-1": 419, "symmetry": "Bg", "area_percent_of_strongest": 1, "kinetic_energy_and_motion": "Li 80%, N 16%"}, {"frequency_cm-1": 420, "symmetry": "Ag", "area_percent_of_strongest": "<1", "kinetic_energy_and_motion": "Li 84%"}, {"frequency_cm-1": 498, "symmetry": "Ag", "area_percent_of_strongest": 5, "kinetic_energy_and_motion": "Li 80%"}, {"frequency_cm-1": 510, "symmetry": "Bg", "area_percent_of_strongest": 3, "kinetic_energy_and_motion": "Li 71%, H 16%"}, {"frequency_cm-1": 588, "symmetry": "Ag", "area_percent_of_strongest": 6, "kinetic_energy_and_motion": "N 53%, H 36%; bends CH₄N₃ groups"}, {"frequency_cm-1": 590, "symmetry": "Bg", "area_percent_of_strongest": "<1", "kinetic_energy_and_motion": "H 57%, N 27%; bends CH₄N₃ groups"}, {"frequency_cm-1": 592, "symmetry": "Bg", "area_percent_of_strongest": 1, "kinetic_energy_and_motion": "N 53%, H 28%; bends CH₄N₃ groups"}, {"frequency_cm-1": 632, "symmetry": "Ag", "area_percent_of_strongest": "<1", "kinetic_energy_and_motion": "N 60%, H 26%; bends CH₄N₃ groups"}, {"frequency_cm-1": 636, "symmetry": "Bg", "area_percent_of_strongest": "<1", "kinetic_energy_and_motion": "N 57%, H 37%; bends CH₄N₃ groups"}, {"frequency_cm-1": 673, "symmetry": "Ag", "area_percent_of_strongest": 4, "kinetic_energy_and_motion": "H 86%; bends CH₄N₃ groups"}, {"frequency_cm-1": 715, "symmetry": "Ag", "area_percent_of_strongest": 5, "kinetic_energy_and_motion": "H 69%, N 21%; bends CH₄N₃ groups"}, {"frequency_cm-1": 757, "symmetry": "Ag", "area_percent_of_strongest": 2, "kinetic_energy_and_motion": "C 52%, H 32%; bends CH₄N₃ groups"}, {"frequency_cm-1": 765, "symmetry": "Bg", "area_percent_of_strongest": "<1", "kinetic_energy_and_motion": "C 65%, N 19%, H 15%; bends CH₄N₃ groups"}, {"frequency_cm-1": 809, "symmetry": "Bg", "area_percent_of_strongest": "<1", "kinetic_energy_and_motion": "H 88%; bends CH₄N₃ groups"}, {"frequency_cm-1": 824, "symmetry": "Ag", "area_percent_of_strongest": 3, "kinetic_energy_and_motion": "H 71%; bends CH₄N₃ groups"}, {"frequency_cm-1": 856, "symmetry": "Bg", "area_percent_of_strongest": "<1", "kinetic_energy_and_motion": "H 84%; bends CH₄N₃ groups"}, {"frequency_cm-1": 893, "symmetry": "Ag", "area_percent_of_strongest": 3, "kinetic_energy_and_motion": "H 67%, N 25%; bends CH₄N₃ groups"}, {"frequency_cm-1": 903, "symmetry": "Bg", "area_percent_of_strongest": 4, "kinetic_energy_and_motion": "H 66%, N 26%; bends CH₄N₃ groups"}, {"frequency_cm-1": 987, "symmetry": "Bg", "area_percent_of_strongest": 4, "kinetic_energy_and_motion": "N 67%, H 29%; stretches C–N symmetrically"}, {"frequency_cm-1": 997, "symmetry": "Ag", "area_percent_of_strongest": 36, "kinetic_energy_and_motion": "N 70%, H 26%; stretches C–N symmetrically"}, {"frequency_cm-1": 1190, "symmetry": "Ag", "area_percent_of_strongest": 18, "kinetic_energy_and_motion": "H 79%; bends CH₄N₃ groups"}, {"frequency_cm-1": 1202, "symmetry": "Bg", "area_percent_of_strongest": "<1", "kinetic_energy_and_motion": "H 62%, N 24%; bends CH₄N₃ groups"}, {"frequency_cm-1": 1235, "symmetry": "Bg", "area_percent_of_strongest": 1, "kinetic_energy_and_motion": "H 65%, N 28%; bends CH₄N₃ groups"}, {"frequency_cm-1": 1245, "symmetry": "Ag", "area_percent_of_strongest": 4, "kinetic_energy_and_motion": "H 61%, N 31%; bends CH₄N₃ groups"}, {"frequency_cm-1": 1284, "symmetry": "Ag", "area_percent_of_strongest": 5, "kinetic_energy_and_motion": "H 67%, N 25%; bends CH₄N₃ groups"}, {"frequency_cm-1": 1288, "symmetry": "Bg", "area_percent_of_strongest": 2, "kinetic_energy_and_motion": "H 80%, N 20%; bends CH₄N₃ groups"}, {"frequency_cm-1": 1456, "symmetry": "Ag", "area_percent_of_strongest": 12, "kinetic_energy_and_motion": "C 49%, H 34%, N 18%; stretches C–N antisymmetrically"}, {"frequency_cm-1": 1514, "symmetry": "Bg", "area_percent_of_strongest": "<1", "kinetic_energy_and_motion": "C 47%, H 39%"}, {"frequency_cm-1": 1588, "symmetry": "Ag", "area_percent_of_strongest": 3, "kinetic_energy_and_motion": "C 62%, N 20%, H 18%; stretches C–N antisymmetrically"}, {"frequency_cm-1": 1620, "symmetry": "Bg", "area_percent_of_strongest": "<1", "kinetic_energy_and_motion": "C 61%, N 22%, H 16%; stretches C–N antisymmetrically"}, {"frequency_cm-1": 1704, "symmetry": "Bg", "area_percent_of_strongest": "<1", "kinetic_energy_and_motion": "H 86%; bends CH₄N₃ groups"}, {"frequency_cm-1": 1704, "symmetry": "Ag", "area_percent_of_strongest": 3, "kinetic_energy_and_motion": "H 91%; bends CH₄N₃ groups"}, {"frequency_cm-1": 3162, "symmetry": "Ag", "area_percent_of_strongest": 100, "kinetic_energy_and_motion": "H 94%; stretches N–H"}, {"frequency_cm-1": 3186, "symmetry": "Bg", "area_percent_of_strongest": 22, "kinetic_energy_and_motion": "H 93%; stretches N–H"}, {"frequency_cm-1": 3399, "symmetry": "Ag", "area_percent_of_strongest": 40, "kinetic_energy_and_motion": "H 92%; stretches N–H"}, {"frequency_cm-1": 3403, "symmetry": "Bg", "area_percent_of_strongest": 15, "kinetic_energy_and_motion": "H 93%; stretches N–H"}, {"frequency_cm-1": 3445, "symmetry": "Ag", "area_percent_of_strongest": 34, "kinetic_energy_and_motion": "H 94%; stretches N–H"}, {"frequency_cm-1": 3447, "symmetry": "Bg", "area_percent_of_strongest": 12, "kinetic_energy_and_motion": "H 94%; stretches N–H"}, {"frequency_cm-1": 3468, "symmetry": "Ag", "area_percent_of_strongest": 28, "kinetic_energy_and_motion": "H 94%; stretches N–H"}, {"frequency_cm-1": 3471, "symmetry": "Bg", "area_percent_of_strongest": 22, "kinetic_energy_and_motion": "H 94%; stretches N–H"}], "optical_modes_by_where_symmetry_allows_them": {"Raman": "27Ag + 27Bg", "infrared": "26Au + 25Bu"}, "mean_electronic_permittivity": 2.82}, "ground_state": {"method": "r²SCAN+rVV10", "program": "dft", "energy_above_hull_meV_per_atom": 10, "magnetic_order": "none"}, "notes_on_the_results": {"notes": ["In the vibration at 3162 cm⁻¹, with the largest move of an atom taken as 0.1 Å, the first-order changes of length include 0.00 to +0.11 Å for N–H (1.02 to 1.03 Å long).", "For the three strongest lines, the sites with at least 15% of the kinetic energy are: H2 (91%) in the Ag line at 3162 cm⁻¹; H4 (90%) in the Ag line at 3399 cm⁻¹; N2 (27%), N1 (23%) and N3 (19%) in the Ag line at 997 cm⁻¹. An element's sites are numbered in the structure's order.", "A separate calculation of its harmonic spectrum, by frozen waves, found no imaginary mode at its own wavevectors."]}, "run_times": {"this_property": ["r²SCAN+rVV10 finite-difference Γ-point phonons with their ground state (36 atoms, 36 k-points): 2.4 min on 16 vCPUs (AMD EPYC).", "r²SCAN DFPT permittivity and Born charges with their ground state (36 atoms, 36 k-points, further k-points of its own for the field's response): 15 s on 16 vCPUs (AMD EPYC).", "r²SCAN DFPT Raman tensors and χ⁽²⁾ with their ground state (36 atoms, 24 k-points, further k-points of its own for the field's response): 64 s on 16 vCPUs (Intel Xeon).", "Together these used 59 vCPU-minutes."]}}